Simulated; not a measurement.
{"formula": "Ni6PdPt5", "space_group": "Immm", "property": "electric field gradients and quadrupole couplings", "method": {"name": "r²SCAN", "program": "our DFT code", "known_error": "These runs use our DFT code's usual PAW data, as the ground state did."}, "notes": ["The gradients are for atoms at rest. Vzz is the tensor's principal value of largest size. A coupling is the size of eQVzz/h, for the isotope's tabulated quadrupole moment Q (Stone, IAEA, INDC(NDS)-0833, 2021). A site's number counts its element's sites in the structure's order.", "Spin–orbit coupling is left out, which can move the gradients at and beside Pt. In our tests it moved some heavy elements' by next to nothing, and Bi's in Bi₂Se₃ by over half.", "The gradients are those of the magnetic state, whose order, uneven filling of the orbitals or slight distortion can give a site a gradient or an asymmetry that the structure's symmetry forbids. Where it makes a site's atoms differ, the largest is given. An NQR line leaves out the hyperfine field of that order, which would split it.", "The remaining notes are on the crystal's structure and ground state.", "r²SCAN can give a metal moments that are too large, or that the real one lacks, and can choose the wrong order."], "caution": "Some of these results are doubtful; see the notes after them.", "structure": {"cell": {"a": 3.832, "b": 7.137, "c": 11.479}, "sites": [["Ni", "4g", 0, 0.2501, 0], ["Ni", "8l", 0, 0.2498, 0.333], ["Pd", "2b", 0, 0.5, 0.5], ["Pt", "2c", 0.5, 0.5, 0], ["Pt", "4i", 0, 0, 0.1662], ["Pt", "4j", 0.5, 0, 0.333]], "relaxed_in": "r²SCAN", "starting_structure": "a calculated one from the Alexandria database"}, "values": {"sites": {"Ni1": {"Vzz_1e21_V_per_m2": 3.24, "asymmetry": 0.39, "isotope": "61Ni", "quadrupole_coupling_size_MHz": 12.7, "highest_NQR_line_MHz": 6.5}, "Ni2": {"Vzz_1e21_V_per_m2": 3.39, "asymmetry": 0.12, "isotope": "61Ni", "quadrupole_coupling_size_MHz": 13.3, "highest_NQR_line_MHz": 6.65}, "Pd": {"Vzz_1e21_V_per_m2": 2.05, "asymmetry": 0.25, "isotope": "105Pd", "quadrupole_coupling_size_MHz": 32.7, "highest_NQR_line_MHz": 9.69}, "Pt1": {"Vzz_1e21_V_per_m2": 5.11, "asymmetry": 0.06, "Vzz_axis": "along b"}, "Pt2": {"Vzz_1e21_V_per_m2": 4.64, "asymmetry": 0.05, "Vzz_axis": "along b"}, "Pt3": {"Vzz_1e21_V_per_m2": 5.29, "asymmetry": 0.15, "Vzz_axis": "along b"}}}, "ground_state": {"method": "r²SCAN", "program": "our DFT code", "energy_above_hull_meV_per_atom": 10, "magnetic_order": "ferromagnetic"}, "notes_on_the_results": {"notes": ["By Löwdin's projections in our DFT code, Pt1's d orbitals hold 9.02 electrons, and dxy + dx²−y² − (dxz + dyz)/2 − dz² is −0.08, with z along the axis of Vzz; Pt2's d orbitals hold 9.04 electrons, and dxy + dx²−y² − (dxz + dyz)/2 − dz² is −0.07, with z along the axis of Vzz; Pt3's d orbitals hold 9.02 electrons, and dxy + dx²−y² − (dxz + dyz)/2 − dz² is −0.09, with z along the axis of Vzz. These counts move charge from anions to cations, so they compare only between sites with like neighbours, and to about 0.03 electron. A positive imbalance makes Vzz more positive, but uneven p orbitals, which aren't counted, often outweigh it.", "The gradient at Pd, Pt1, Pt2 and Pt3 is what is left of large parts that cancel. In our repeats of gradients over 0.3 × 10²¹ V/m² that passed our other checks, our DFT code's and VASP's sizes differed by over a quarter at 3 of 36 sites of Pd.", "The gradient at Ni1 and Ni2 is less sure than the known error says. In our repeats of gradients over 0.3 × 10²¹ V/m² that passed our other checks, our DFT code's and VASP's sizes differed by over a quarter at 17 of 48 sites of Ni, against 4% of the sites of most other elements.", "At Ni1, Ni2 and Pd, a coarser mesh of k-points may change the gradient by up to a quarter, or by 0.04 × 10²¹ V/m² where it is small.", "We haven't compared a gradient at Pt1, Pt2 and Pt3 with measurement, so the known error doesn't cover it."]}, "run_times": {"this_property": ["Our DFT code, r²SCAN single point with electric field gradients (12 atoms, 1,152 k-points, spin-polarised): 2.4 min on 16 vCPUs (Intel Xeon).", "Our DFT code, r²SCAN single point with electric field gradients on a coarser k-mesh as a check (12 atoms, 540 k-points, spin-polarised): 3.1 min on 4 vCPUs (Intel Xeon).", "Our DFT code, r²SCAN single point (12 atoms, 540 k-points, spin-polarised): 60 s on 16 vCPUs (AMD EPYC).", "Together these used 67 vCPU-minutes."]}}